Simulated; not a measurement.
{"formula": "AgVO3", "space_group": "P2_1/m", "property": "band gap", "method": {"name": "HSE06, without phonons or spin–orbit coupling, but for the values that name the coupling", "program": "dft", "known_error": "In our tests on 25 oxides of early transition metals to which it gave 2 to 4 eV, HSE06 missed the measured gap, mostly an edge of absorption, by 0.4 eV on average, and was usually too wide."}, "caution": "The crystal's structure or ground state is in some doubt; see the notes after the results.", "structure": {"cell": {"a": 5.675, "b": 5.189, "c": 5.692, "beta": 109.29}, "sites": [["Ag", "2e", 0.0707, 0.25, 0.2411], ["V", "2e", 0.4496, 0.25, 0.8898], ["O", "2e", 0.3752, 0.25, 0.5892], ["O", "4f", 0.282, 0.508, 0.9783]], "relaxed_in": "r²SCAN", "starting_structure": "a calculated one from the Alexandria database"}, "values": {"band_gap_eV": 2.55, "gap_type": "direct", "valence_top_at": "Γ", "conduction_bottom_at": "Γ", "least_direct_gap_eV": 2.55, "band_gap_with_spin_orbit_eV": 2.53}, "ground_state": {"method": "r²SCAN", "program": "dft", "energy_above_hull_meV_per_atom": 58, "band_gap_eV": 1.32, "magnetic_order": "none"}, "notes_on_the_results": {"notes": ["The gap with spin–orbit coupling is HSE06's, less the 0.02 eV that the coupling takes from the gap in r²SCAN on this structure.", "The remaining notes are on the crystal's structure and ground state.", "The crystal's relaxation moved far from the starting structure.", "The crystal lies 58 meV per atom above another structure of this formula, one from the Materials Project in space group Cm."]}, "run_times": {"this_property": ["HSE06 single point with band energies (10 atoms, 96 k-points, bands at 4 k-points): 21 s on 16 vCPUs (AMD EPYC).", "r²SCAN+SOC single point with band energies (10 atoms, 64 k-points, with a search for the band edges over many further k-points): 8 s on 16 vCPUs (AMD EPYC).", "Together these used 7.7 vCPU-minutes.", "Of these, the runs added for a study of the band edges with spin–orbit coupling (methods run: r²SCAN+SOC) used 2.1 vCPU-minutes.", "A calculation may also rest on runs that weren't added for it."]}}